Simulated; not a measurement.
{"series": "The ions of HfCpₙBr2, in the gas", "what_changes": "the number of Cp ligands, n", "about": "These values are gathered from the members' own records, and the series may have further members that aren't given here. A pair of members is compared in the methods that have both. The methods disagree on it if two put it in opposite orders, each by more than any stated margin, and it's otherwise too close to tell if one is within that margin. Signs are counted likewise. A percentage is null where the mean size is within the margin. Agreement between methods doesn't show that they're right.", "quantities": [{"quantity": "the vertical ionisation energy, in eV", "methods_and_checks": ["Single points in PySCF, in a triple-zeta basis with diffuse functions (quadruple zeta for CCSD(T)), on ωB97X-D3(BJ) structures, with a shared spin–orbit shift and, unless the value is vertical, zero-point energy. A member may never have been made. The check that follows covers only the members that are marked as within it. On 24 measured vertical ionisation energies of transition metals' compounds (d⁰ and d¹⁰ halides and oxides, metallocenes and two carbonyls), ωB97M-V is off by a mean of 0.22 eV (2.3%), which passes the limit of 5% that was set beforehand, as do its trends."], "members": [{"member": "HfBr2", "note": "In ωB97M-V, HfBr2 is a mixture of spins (⟨S²⟩ is 0.19, against 0.00 for a pure singlet), and no energy is corrected for that.", "ωB97M-V": 8.16, "PBE0-D3(BJ)": 7.94, "r²SCAN-D4": 8.03, "B2GP-PLYP-D3(BJ)": 7.88, "CCSD(T)": 8.0}, {"member": "HfCpBr2", "ωB97M-V": 6.77, "PBE0-D3(BJ)": 6.76, "r²SCAN-D4": 6.84, "B2GP-PLYP-D3(BJ)": 6.7, "CCSD(T)": 6.76}, {"member": "HfCp2Br2", "ωB97M-V": 8.63, "PBE0-D3(BJ)": 8.22, "r²SCAN-D4": 8.02, "B2GP-PLYP-D3(BJ)": 8.39}], "agreement": {"margin": 0.05, "all methods": {"on_each_member's_sign": {"agree": 3, "disagree": 0}, "on_each_pair's_order": {"agree": 2, "disagree": 0, "too_close_to_tell": 1}}, "PBE0-D3(BJ) against ωB97M-V": {"on_each_member's_sign": {"agree": 3, "disagree": 0}, "on_each_pair's_order": {"agree": 3, "disagree": 0}, "mean_difference": -0.213, "mean_absolute_difference_as_percent_of_the_mean_size": 2.7, "mean_absolute_difference_in_changes_between_members_as_percent_of_their_mean_size": 21.5}, "r²SCAN-D4 against ωB97M-V": {"on_each_member's_sign": {"agree": 3, "disagree": 0}, "on_each_pair's_order": {"agree": 2, "disagree": 0, "too_close_to_tell": 1}, "mean_difference": -0.223, "mean_absolute_difference_as_percent_of_the_mean_size": 3.4, "mean_absolute_difference_in_changes_between_members_as_percent_of_their_mean_size": 36.6}, "B2GP-PLYP-D3(BJ) against ωB97M-V": {"on_each_member's_sign": {"agree": 3, "disagree": 0}, "on_each_pair's_order": {"agree": 3, "disagree": 0}, "mean_difference": -0.197, "mean_absolute_difference_as_percent_of_the_mean_size": 2.5, "mean_absolute_difference_in_changes_between_members_as_percent_of_their_mean_size": 11.3}, "CCSD(T) against ωB97M-V": {"on_each_member's_sign": {"agree": 2, "disagree": 0}, "on_each_pair's_order": {"agree": 1, "disagree": 0}, "mean_difference": -0.085, "mean_absolute_difference_as_percent_of_the_mean_size": 1.1, "mean_absolute_difference_in_changes_between_members_as_percent_of_their_mean_size": 10.8}}}, {"quantity": "the adiabatic ionisation energy, in eV", "methods_and_checks": ["Single points in PySCF, in a triple-zeta basis with diffuse functions (quadruple zeta for CCSD(T)), on ωB97X-D3(BJ) structures, with a shared spin–orbit shift and, unless the value is vertical, zero-point energy. A member may never have been made. Each ion has the lowest form that any start reached. Other isomers weren't searched for, and may lie lower. The check that follows covers only the members that are marked as within it. On 23 measured adiabatic ionisation energies of transition metals' compounds (small oxides, carbonyls, Cp compounds and three monofluorides), ωB97M-V is off by a mean of 0.22 eV (2.9%), which passes the limit of 5% that was set beforehand, as do its trends."], "members": [{"member": "HfBr2", "note": "In ωB97M-V, HfBr2 is a mixture of spins (⟨S²⟩ is 0.19, against 0.00 for a pure singlet), and no energy is corrected for that.", "ωB97M-V": 7.57, "PBE0-D3(BJ)": 7.29, "r²SCAN-D4": 7.24, "B2GP-PLYP-D3(BJ)": 7.32, "CCSD(T)": 7.5}, {"member": "HfCpBr2", "ωB97M-V": 6.69, "PBE0-D3(BJ)": 6.67, "r²SCAN-D4": 6.75, "B2GP-PLYP-D3(BJ)": 6.64, "CCSD(T)": 6.71}, {"member": "HfCp2Br2", "ωB97M-V": 8.39, "PBE0-D3(BJ)": 8.07, "r²SCAN-D4": 7.89, "B2GP-PLYP-D3(BJ)": 8.23}], "agreement": {"margin": 0.05, "all methods": {"on_each_member's_sign": {"agree": 3, "disagree": 0}, "on_each_pair's_order": {"agree": 3, "disagree": 0}}, "PBE0-D3(BJ) against ωB97M-V": {"on_each_member's_sign": {"agree": 3, "disagree": 0}, "on_each_pair's_order": {"agree": 3, "disagree": 0}, "mean_difference": -0.207, "mean_absolute_difference_as_percent_of_the_mean_size": 2.7, "mean_absolute_difference_in_changes_between_members_as_percent_of_their_mean_size": 17.6}, "r²SCAN-D4 against ωB97M-V": {"on_each_member's_sign": {"agree": 3, "disagree": 0}, "on_each_pair's_order": {"agree": 3, "disagree": 0}, "mean_difference": -0.257, "mean_absolute_difference_as_percent_of_the_mean_size": 3.9, "mean_absolute_difference_in_changes_between_members_as_percent_of_their_mean_size": 32.9}, "B2GP-PLYP-D3(BJ) against ωB97M-V": {"on_each_member's_sign": {"agree": 3, "disagree": 0}, "on_each_pair's_order": {"agree": 3, "disagree": 0}, "mean_difference": -0.153, "mean_absolute_difference_as_percent_of_the_mean_size": 2.0, "mean_absolute_difference_in_changes_between_members_as_percent_of_their_mean_size": 11.8}, "CCSD(T) against ωB97M-V": {"on_each_member's_sign": {"agree": 2, "disagree": 0}, "on_each_pair's_order": {"agree": 1, "disagree": 0}, "mean_difference": -0.025, "mean_absolute_difference_as_percent_of_the_mean_size": 0.6, "mean_absolute_difference_in_changes_between_members_as_percent_of_their_mean_size": 10.2}}}, {"quantity": "the adiabatic electron affinity, in eV", "methods_and_checks": ["Single points in PySCF, in a triple-zeta basis with diffuse functions (quadruple zeta for CCSD(T)), on ωB97X-D3(BJ) structures, with a shared spin–orbit shift and, unless the value is vertical, zero-point energy. A member may never have been made. Each ion has the lowest form that any start reached. Other isomers weren't searched for, and may lie lower. The check that follows covers only the members that are marked as within it. On 36 measured adiabatic electron affinities of transition metals' compounds (mostly oxides and carbonyls, with only two halides), ωB97M-V is off by a mean of 0.20 eV (9.8%), which passes the limit of 12% that was set beforehand, as do its trends."], "members": [{"member": "HfBr2", "note": "In ωB97M-V, HfBr2 is a mixture of spins (⟨S²⟩ is 0.19, against 0.00 for a pure singlet), and no energy is corrected for that.", "ωB97M-V": 1.35, "PBE0-D3(BJ)": 1.35, "r²SCAN-D4": 1.3, "B2GP-PLYP-D3(BJ)": 1.43, "CCSD(T)": 1.44}, {"member": "HfCpBr2", "note": "The methods disagree on the spin of HfCpBr2⁻: the triplet is lower in PBE0-D3(BJ) and r²SCAN-D4, by up to 0.10 eV. The relaxed HfCpBr2⁻ is taken as the singlet in every method.", "ωB97M-V": 0.82, "PBE0-D3(BJ)": 0.77, "r²SCAN-D4": 0.75, "B2GP-PLYP-D3(BJ)": 0.86, "CCSD(T)": 0.94}, {"member": "HfCp2Br2", "ωB97M-V": 0.83, "PBE0-D3(BJ)": 0.83, "r²SCAN-D4": 0.86, "B2GP-PLYP-D3(BJ)": 0.72}], "agreement": {"margin": 0.05, "all methods": {"on_each_member's_sign": {"agree": 3, "disagree": 0}, "on_each_pair's_order": {"agree": 2, "disagree": 1}}, "PBE0-D3(BJ) against ωB97M-V": {"on_each_member's_sign": {"agree": 3, "disagree": 0}, "on_each_pair's_order": {"agree": 2, "disagree": 0, "too_close_to_tell": 1}, "mean_difference": -0.0167, "mean_absolute_difference_as_percent_of_the_mean_size": 1.7, "mean_absolute_difference_in_changes_between_members_as_percent_of_their_mean_size": 9.4}, "r²SCAN-D4 against ωB97M-V": {"on_each_member's_sign": {"agree": 3, "disagree": 0}, "on_each_pair's_order": {"agree": 2, "disagree": 0, "too_close_to_tell": 1}, "mean_difference": -0.03, "mean_absolute_difference_as_percent_of_the_mean_size": 5.0, "mean_absolute_difference_in_changes_between_members_as_percent_of_their_mean_size": 18.9}, "B2GP-PLYP-D3(BJ) against ωB97M-V": {"on_each_member's_sign": {"agree": 3, "disagree": 0}, "on_each_pair's_order": {"agree": 2, "disagree": 0, "too_close_to_tell": 1}, "mean_difference": 0.00333, "mean_absolute_difference_as_percent_of_the_mean_size": 7.7, "mean_absolute_difference_in_changes_between_members_as_percent_of_their_mean_size": 35.8}, "CCSD(T) against ωB97M-V": {"on_each_member's_sign": {"agree": 2, "disagree": 0}, "on_each_pair's_order": {"agree": 1, "disagree": 0}, "mean_difference": 0.105, "mean_absolute_difference_as_percent_of_the_mean_size": 9.7, "mean_absolute_difference_in_changes_between_members_as_percent_of_their_mean_size": 5.7}}}, {"quantity": "the peak of the total cross section for ionisation by electrons, in Å²", "methods_and_checks": ["The binary-encounter-Bethe (BEB) model, on PySCF's Hartree–Fock orbitals with its threshold moved to DFT's ionisation energy, or on G₀W₀'s levels from ωB97X-D3(BJ). Both have core potentials beyond Ne. On 1 measured peak cross section of a transition metal's compound, BEB on Hartree–Fock's levels is off by 0.30 Å² (2.0%), but that is too few to judge."], "members": [{"member": "HfBr2", "note": "In ωB97M-V, HfBr2 is a mixture of spins (⟨S²⟩ is 0.19, against 0.00 for a pure singlet), and no energy is corrected for that.", "BEB on Hartree–Fock's levels": 12.8, "BEB on G₀W₀'s levels": 14.0}, {"member": "HfCpBr2", "BEB on Hartree–Fock's levels": 22.4, "BEB on G₀W₀'s levels": 25.2}, {"member": "HfCp2Br2", "BEB on Hartree–Fock's levels": 32.5, "BEB on G₀W₀'s levels": 37.3}], "agreement": {"BEB on G₀W₀'s levels against BEB on Hartree–Fock's levels": {"on_each_member's_sign": {"agree": 3, "disagree": 0}, "on_each_pair's_order": {"agree": 3, "disagree": 0}, "mean_difference": 2.93, "mean_absolute_difference_as_percent_of_the_mean_size": 13.0, "mean_absolute_difference_in_changes_between_members_as_percent_of_their_mean_size": 18.3}}}, {"quantity": "the mean static electronic polarisability, in Å³", "methods_and_checks": ["ωB97M-V without its VV10 term, in PySCF, with all electrons in x2c-TZVPPall and diffuse functions. The polarisability is the electronic part alone, from the dipole in small static fields. The check that follows covers only the members that are marked as within it. On 16 measured polarisabilities (of hydrides, halides, three metallocenes and OsO4), ωB97M-V is off by a mean of 0.31 Å³ (3.6%), which passes the limit of 6% that was set beforehand, as do its trends."], "members": [{"member": "HfBr2", "note": "In ωB97M-V, HfBr2 is a mixture of spins (⟨S²⟩ is 0.19, against 0.00 for a pure singlet), and no energy is corrected for that.", "ωB97M-V": 14.6}, {"member": "HfCpBr2", "ωB97M-V": 19.9}, {"member": "HfCp2Br2", "ωB97M-V": 26.6}]}]}